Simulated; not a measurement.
{"formula": "Mg2CoGe2", "space_group": "C2/m", "property": "electric field gradients and quadrupole couplings", "method": {"name": "r²SCAN", "program": "dft", "known_error": "In our tests on 74 crystals, none a known magnet or with a U, 83 quadrupole couplings lay typically 10% from the measured ones, but small ones can be far off, and in four salts with nearly degenerate d orbitals Fe's Mössbauer splittings were mostly 1.6 to 3 times too large."}, "notes": ["The gradients are for atoms at rest. Vzz is the tensor's principal value of largest size. A coupling is the size of eQVzz/h, for the isotope's tabulated quadrupole moment Q (Stone, IAEA, INDC(NDS)-0833, 2021). A site's number counts its element's sites in the structure's order.", "The gradients are those of the magnetic state, whose order, uneven filling of the orbitals or slight distortion can give a site a gradient or an asymmetry that the structure's symmetry forbids. Where it makes a site's atoms differ, the largest is given. An NQR line leaves out the hyperfine field of that order, which would split it.", "The remaining notes are on the crystal's structure and ground state.", "r²SCAN puts the magnetic metals Cr, Fe and Co too low in energy beside many of their compounds, so one that has been made can seem unstable, most of all where that element is among its competing phases."], "caution": "The crystal's structure or ground state is in some doubt; see the notes after the results.", "structure": {"cell": {"a": 9.815, "b": 4.061, "c": 9.539, "beta": 118.43}, "sites": [["Mg", "4i", -0.0012, 0, 0.1699], ["Mg", "4i", 0.1885, 0, 0.6044], ["Co", "4i", 0.2757, 0, 0.1314], ["Ge", "4i", 0.3506, 0, 0.932], ["Ge", "4i", 0.4871, 0, 0.6267]], "relaxed_in": "r²SCAN", "starting_structure": "a calculated one from the Alexandria database"}, "values": {"sites": {"Mg1": {"Vzz_1e21_V_per_m2": -0.46, "asymmetry": 0.73, "isotope": "25Mg", "quadrupole_coupling_size_MHz": 2.21, "highest_NQR_line_MHz": 0.613}, "Mg2": {"Vzz_1e21_V_per_m2": 0.52, "asymmetry": 0.63, "isotope": "25Mg", "quadrupole_coupling_size_MHz": 2.48, "highest_NQR_line_MHz": 0.698}, "Co": {"Vzz_1e21_V_per_m2": -6.0, "asymmetry": 0.21, "Vzz_axis": "at 63° to its shortest bond (to Ge)", "isotope": "59Co", "quadrupole_coupling_size_MHz": 60.9, "highest_NQR_line_MHz": 13.0}, "Ge1": {"Vzz_1e21_V_per_m2": -8.15, "asymmetry": 0.76, "isotope": "73Ge", "quadrupole_coupling_size_MHz": 38.6, "highest_NQR_line_MHz": 6.13}, "Ge2": {"Vzz_1e21_V_per_m2": -7.84, "asymmetry": 0.69, "isotope": "73Ge", "quadrupole_coupling_size_MHz": 37.2, "highest_NQR_line_MHz": 5.95}}}, "ground_state": {"method": "r²SCAN", "program": "dft", "energy_above_hull_meV_per_atom": 68, "magnetic_order": "antiferromagnetic"}, "notes_on_the_results": {"notes": ["By Löwdin's projections, Co's d orbitals hold 8.10 electrons, and dxy + dx²−y² − (dxz + dyz)/2 − dz² is −0.17, with z along the axis of Vzz. These counts move charge from anions to cations, so they compare only between sites with like neighbours, and to about 0.03 electron. A positive imbalance makes Vzz more positive, but uneven p orbitals, which aren't counted, often outweigh it.", "At Mg1, Mg2, Ge1 and Ge2, a coarser mesh of k-points may change the gradient by up to a quarter, or by 0.04 × 10²¹ V/m² where it is small.", "The remaining notes are on the crystal's structure and ground state.", "DFT often gives a metal weak moments that the real one lacks, so this one's may not be real."]}, "run_times": {"this_property": ["r²SCAN single point with electric field gradients, 2 runs (20 atoms, spin-polarised): 3.4 min (300 k-points) and 6.1 min (576 k-points) on 16 vCPUs (AMD EPYC).", "r²SCAN single point, 2 runs (20 atoms, 288 k-points, spin-polarised): 2.0 to 4.8 min each on 16 vCPUs (AMD EPYC).", "Together these used 4.3 vCPU-hours."]}}